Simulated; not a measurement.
{"series": "interstitial O beside site 90 in a stack of amorphous HfO₂ on amorphous Al₂O₃, and in stacks made from the same glass, by the share of Zr among Hf and Zr", "what_changes": "the share of Zr among Hf and Zr, and with it the glass's own bonds and built-in field, as it rearranged when its cations were replaced. So a change between members is partly an accident of this small cell, and needn't have the sign of the mean over a film", "about": "These values are gathered from the members' own records, and the series may have further members that aren't given here. A pair of members is compared in the methods that have both. The methods disagree on it if two put it in opposite orders, each by more than any stated margin, and it's otherwise too close to tell if one is within that margin. Signs are counted likewise. A percentage is null where the mean size is within the margin. Agreement between methods doesn't show that they're right.", "quantities": [{"quantity": "the formation energy of charge −1, in eV, with atoms exchanged with their elements and the Fermi level at the valence edge that each member names", "methods_and_checks": ["Plane-wave PAW DFT, with waves that fade out about a cutoff of 510 eV and end at 561, the one k-point (¼, ¼, ¼) and 0.01 eV of Gaussian smearing. The meta-GGA r²SCAN and the screened hybrid HSE06 each relaxed all the atoms, at a fixed lattice. Each cell is a periodic stack of 200 to 350 atoms or so, and a charge's images are corrected for in a model of layered dielectrics. Each charge has the lowest form that a search found near that site with the charge kept at the defect. Where a level lies outside the stack's gap, one of its charges is only metastable, and may lie several eV over a form that gives its carrier to the bands. A layer's band edges are calculated apart, in the same functional on a k-mesh, and lined up by the potential at its inner atoms. They are the bulk material's, and lack a thin layer's confinement, though a monolayer's are those of the lone sheet. A crystal's have r²SCAN's shift from spin–orbit coupling, which nothing else has, and a glass's lie in the tails of its bands. Against 10 measured levels of dangling bonds at Si and SiC under SiO₂, HSE06 was 0.58 eV off on average (28% of the gap). That failed our check, as it did no better between like cases than predicting no change. On Si its +1/0 levels were on average 0.31 eV too low (28%), and its 0/−1 levels 0.13 eV too high (12%). On SiC those of a C adatom over a second-layer C, which may not be the measured centre, were 2.01 eV too high (62%). Against 46 measured levels of main-group defects in bulk crystals, placed in the middle of such stacks' channels, HSE06 gave a value for 43, and was 0.13 eV off on average (7% of the gap). That missed our marks, but beat predicting no change between like cases. Against 24 measured levels of transition metals placed likewise, HSE06 was 0.18 eV off on average (13% of the gap). That passed our check. Against 9 measured levels in insulators, which are less surely assigned, HSE06 gave a value for 7, and was 0.54 eV off on average (8% of the insulator's calculated gap), mostly too low. That missed our marks, but beat predicting no change between like cases. Against 36 measured valence offsets at insulators, HSE06 was 0.73 eV off on average (36% of their size), mostly too low. That missed our marks, but beat predicting no change between like cases. HSE06's isotropic hyperfine couplings were a median of 22% from 9 measured ones. That missed our marks, but beat predicting no change between like cases."], "members": [{"member": "0%: interstitial O, 4.1 Å into the amorphous HfO₂ from interface 2, amorphous HfO₂ over amorphous Al₂O₃ (started beside O90), from the valence edge of amorphous HfO₂", "note": "In charge +1 the atoms ended in different forms in HSE06 and r²SCAN, so part of their difference is one of structure. In HSE06's charge −1 and −2 the stack has rebonded well beyond the defect, and an atom over 5 Å away has moved by over 1 Å. Its energy and levels include that rearrangement. In HSE06's charge +2 two separate pairs of anions have bonded to each other (O57–O97 and O77–O251). A neutral interstitial makes one such peroxide, and the second takes the two holes. A level that makes it may be the stack's own, and the search reaches it beside only some defects. In HSE06's charge −1 and −2 the added atom has displaced one of the stack's own, which leaves O111 as the interstitial. In HSE06's charge −1 and −2 the atoms that have moved or rebonded reach nearly or right across the cell, so that form may need its own periodic images. A cell of twice the area gave no check of it.", "HSE06": 2.58, "HISS": 3.03, "r²SCAN": 1.33}, {"member": "100%: interstitial O, 5.6 Å into the amorphous ZrO₂ from interface 2, amorphous ZrO₂ over amorphous Al₂O₃ (started beside O90), from the valence edge of amorphous ZrO₂", "note": "In charge 0 the atoms ended in different forms in HSE06 and r²SCAN, so part of their difference is one of structure. In HSE06's charge +2 the added atom has pushed one of the stack's own over 2 Å away. The place given is the added atom's, and the trap may lie several Å from it. A cell of twice the area moves HSE06's energy of charge −1 by +0.30 eV and −2 by +0.48 eV, so the values aren't converged to better than that.", "HSE06": 3.18, "HISS": 3.68, "r²SCAN": 2.1}], "agreement": {"margin": 0.05, "all methods": {"on_each_member's_sign": {"agree": 2, "disagree": 0}, "on_each_pair's_order": {"agree": 1, "disagree": 0}}, "HISS against HSE06": {"on_each_member's_sign": {"agree": 2, "disagree": 0}, "on_each_pair's_order": {"agree": 1, "disagree": 0}, "mean_difference": 0.475, "mean_absolute_difference_as_percent_of_the_mean_size": 16.5, "mean_absolute_difference_in_changes_between_members_as_percent_of_their_mean_size": 8.3}, "r²SCAN against HSE06": {"on_each_member's_sign": {"agree": 2, "disagree": 0}, "on_each_pair's_order": {"agree": 1, "disagree": 0}, "mean_difference": -1.17, "mean_absolute_difference_as_percent_of_the_mean_size": 40.5, "mean_absolute_difference_in_changes_between_members_as_percent_of_their_mean_size": 28.3}}}, {"quantity": "the formation energy of charge −2, in eV, with atoms exchanged with their elements and the Fermi level at the valence edge that each member names", "methods_and_checks": ["Plane-wave PAW DFT, with waves that fade out about a cutoff of 510 eV and end at 561, the one k-point (¼, ¼, ¼) and 0.01 eV of Gaussian smearing. The meta-GGA r²SCAN and the screened hybrid HSE06 each relaxed all the atoms, at a fixed lattice. Each cell is a periodic stack of 200 to 350 atoms or so, and a charge's images are corrected for in a model of layered dielectrics. Each charge has the lowest form that a search found near that site with the charge kept at the defect. Where a level lies outside the stack's gap, one of its charges is only metastable, and may lie several eV over a form that gives its carrier to the bands. A layer's band edges are calculated apart, in the same functional on a k-mesh, and lined up by the potential at its inner atoms. They are the bulk material's, and lack a thin layer's confinement, though a monolayer's are those of the lone sheet. A crystal's have r²SCAN's shift from spin–orbit coupling, which nothing else has, and a glass's lie in the tails of its bands. Against 10 measured levels of dangling bonds at Si and SiC under SiO₂, HSE06 was 0.58 eV off on average (28% of the gap). That failed our check, as it did no better between like cases than predicting no change. On Si its +1/0 levels were on average 0.31 eV too low (28%), and its 0/−1 levels 0.13 eV too high (12%). On SiC those of a C adatom over a second-layer C, which may not be the measured centre, were 2.01 eV too high (62%). Against 46 measured levels of main-group defects in bulk crystals, placed in the middle of such stacks' channels, HSE06 gave a value for 43, and was 0.13 eV off on average (7% of the gap). That missed our marks, but beat predicting no change between like cases. Against 24 measured levels of transition metals placed likewise, HSE06 was 0.18 eV off on average (13% of the gap). That passed our check. Against 9 measured levels in insulators, which are less surely assigned, HSE06 gave a value for 7, and was 0.54 eV off on average (8% of the insulator's calculated gap), mostly too low. That missed our marks, but beat predicting no change between like cases. Against 36 measured valence offsets at insulators, HSE06 was 0.73 eV off on average (36% of their size), mostly too low. That missed our marks, but beat predicting no change between like cases. HSE06's isotropic hyperfine couplings were a median of 22% from 9 measured ones. That missed our marks, but beat predicting no change between like cases."], "members": [{"member": "0%: interstitial O, 4.1 Å into the amorphous HfO₂ from interface 2, amorphous HfO₂ over amorphous Al₂O₃ (started beside O90), from the valence edge of amorphous HfO₂", "note": "In charge +1 the atoms ended in different forms in HSE06 and r²SCAN, so part of their difference is one of structure. In HSE06's charge −1 and −2 the stack has rebonded well beyond the defect, and an atom over 5 Å away has moved by over 1 Å. Its energy and levels include that rearrangement. In HSE06's charge +2 two separate pairs of anions have bonded to each other (O57–O97 and O77–O251). A neutral interstitial makes one such peroxide, and the second takes the two holes. A level that makes it may be the stack's own, and the search reaches it beside only some defects. In HSE06's charge −1 and −2 the added atom has displaced one of the stack's own, which leaves O111 as the interstitial. In HSE06's charge −1 and −2 the atoms that have moved or rebonded reach nearly or right across the cell, so that form may need its own periodic images. A cell of twice the area gave no check of it.", "HSE06": 3.52, "HISS": 4.43, "r²SCAN": 1.64}, {"member": "100%: interstitial O, 5.7 Å into the amorphous ZrO₂ from interface 2, amorphous ZrO₂ over amorphous Al₂O₃ (started beside O90), from the valence edge of amorphous ZrO₂", "note": "In charge 0 the atoms ended in different forms in HSE06 and r²SCAN, so part of their difference is one of structure. In HSE06's charge +2 the added atom has pushed one of the stack's own over 2 Å away. The place given is the added atom's, and the trap may lie several Å from it. A cell of twice the area moves HSE06's energy of charge −1 by +0.30 eV and −2 by +0.48 eV, so the values aren't converged to better than that.", "HSE06": 4.1, "HISS": 4.98, "r²SCAN": 2.4}], "agreement": {"margin": 0.05, "all methods": {"on_each_member's_sign": {"agree": 2, "disagree": 0}, "on_each_pair's_order": {"agree": 1, "disagree": 0}}, "HISS against HSE06": {"on_each_member's_sign": {"agree": 2, "disagree": 0}, "on_each_pair's_order": {"agree": 1, "disagree": 0}, "mean_difference": 0.895, "mean_absolute_difference_as_percent_of_the_mean_size": 23.5, "mean_absolute_difference_in_changes_between_members_as_percent_of_their_mean_size": 5.2}, "r²SCAN against HSE06": {"on_each_member's_sign": {"agree": 2, "disagree": 0}, "on_each_pair's_order": {"agree": 1, "disagree": 0}, "mean_difference": -1.79, "mean_absolute_difference_as_percent_of_the_mean_size": 47.0, "mean_absolute_difference_in_changes_between_members_as_percent_of_their_mean_size": 31.0}}}, {"quantity": "the formation energy of charge +1, in eV, with atoms exchanged with their elements and the Fermi level at the valence edge that each member names", "methods_and_checks": ["Plane-wave PAW DFT, with waves that fade out about a cutoff of 510 eV and end at 561, the one k-point (¼, ¼, ¼) and 0.01 eV of Gaussian smearing. The meta-GGA r²SCAN and the screened hybrid HSE06 each relaxed all the atoms, at a fixed lattice. Each cell is a periodic stack of 200 to 350 atoms or so, and a charge's images are corrected for in a model of layered dielectrics. Each charge has the lowest form that a search found near that site with the charge kept at the defect. Where a level lies outside the stack's gap, one of its charges is only metastable, and may lie several eV over a form that gives its carrier to the bands. A layer's band edges are calculated apart, in the same functional on a k-mesh, and lined up by the potential at its inner atoms. They are the bulk material's, and lack a thin layer's confinement, though a monolayer's are those of the lone sheet. A crystal's have r²SCAN's shift from spin–orbit coupling, which nothing else has, and a glass's lie in the tails of its bands. Against 10 measured levels of dangling bonds at Si and SiC under SiO₂, HSE06 was 0.58 eV off on average (28% of the gap). That failed our check, as it did no better between like cases than predicting no change. On Si its +1/0 levels were on average 0.31 eV too low (28%), and its 0/−1 levels 0.13 eV too high (12%). On SiC those of a C adatom over a second-layer C, which may not be the measured centre, were 2.01 eV too high (62%). Against 46 measured levels of main-group defects in bulk crystals, placed in the middle of such stacks' channels, HSE06 gave a value for 43, and was 0.13 eV off on average (7% of the gap). That missed our marks, but beat predicting no change between like cases. Against 24 measured levels of transition metals placed likewise, HSE06 was 0.18 eV off on average (13% of the gap). That passed our check. Against 9 measured levels in insulators, which are less surely assigned, HSE06 gave a value for 7, and was 0.54 eV off on average (8% of the insulator's calculated gap), mostly too low. That missed our marks, but beat predicting no change between like cases. Against 36 measured valence offsets at insulators, HSE06 was 0.73 eV off on average (36% of their size), mostly too low. That missed our marks, but beat predicting no change between like cases. HSE06's isotropic hyperfine couplings were a median of 22% from 9 measured ones. That missed our marks, but beat predicting no change between like cases."], "members": [{"member": "0%: interstitial O, 5.2 Å into the amorphous HfO₂ from interface 1, amorphous HfO₂ under amorphous Al₂O₃ (started beside O90), from the valence edge of amorphous HfO₂", "note": "In charge +1 the atoms ended in different forms in HSE06 and r²SCAN, so part of their difference is one of structure. In HSE06's charge −1 and −2 the stack has rebonded well beyond the defect, and an atom over 5 Å away has moved by over 1 Å. Its energy and levels include that rearrangement. In HSE06's charge +2 two separate pairs of anions have bonded to each other (O57–O97 and O77–O251). A neutral interstitial makes one such peroxide, and the second takes the two holes. A level that makes it may be the stack's own, and the search reaches it beside only some defects. In HSE06's charge −1 and −2 the added atom has displaced one of the stack's own, which leaves O111 as the interstitial. In HSE06's charge −1 and −2 the atoms that have moved or rebonded reach nearly or right across the cell, so that form may need its own periodic images. A cell of twice the area gave no check of it.", "HSE06": -0.09, "HISS": -0.66, "r²SCAN": 0.49}, {"member": "100%: interstitial O, 6.0 Å into the amorphous ZrO₂ from interface 1, amorphous ZrO₂ under amorphous Al₂O₃ (started beside O90), from the valence edge of amorphous ZrO₂", "note": "In charge 0 the atoms ended in different forms in HSE06 and r²SCAN, so part of their difference is one of structure. In HSE06's charge +2 the added atom has pushed one of the stack's own over 2 Å away. The place given is the added atom's, and the trap may lie several Å from it. A cell of twice the area moves HSE06's energy of charge −1 by +0.30 eV and −2 by +0.48 eV, so the values aren't converged to better than that.", "HSE06": -0.91, "HISS": -1.53, "r²SCAN": -0.12}], "agreement": {"margin": 0.05, "all methods": {"on_each_member's_sign": {"agree": 1, "disagree": 1}, "on_each_pair's_order": {"agree": 1, "disagree": 0}}, "HISS against HSE06": {"on_each_member's_sign": {"agree": 2, "disagree": 0}, "on_each_pair's_order": {"agree": 1, "disagree": 0}, "mean_difference": -0.595, "mean_absolute_difference_as_percent_of_the_mean_size": 119.0, "mean_absolute_difference_in_changes_between_members_as_percent_of_their_mean_size": 6.1}, "r²SCAN against HSE06": {"on_each_member's_sign": {"agree": 1, "disagree": 1}, "on_each_pair's_order": {"agree": 1, "disagree": 0}, "mean_difference": 0.685, "mean_absolute_difference_as_percent_of_the_mean_size": 137.0, "mean_absolute_difference_in_changes_between_members_as_percent_of_their_mean_size": 25.6}}}, {"quantity": "the formation energy of charge +2, in eV, with atoms exchanged with their elements and the Fermi level at the valence edge that each member names", "methods_and_checks": ["Plane-wave PAW DFT, with waves that fade out about a cutoff of 510 eV and end at 561, the one k-point (¼, ¼, ¼) and 0.01 eV of Gaussian smearing. The meta-GGA r²SCAN and the screened hybrid HSE06 each relaxed all the atoms, at a fixed lattice. Each cell is a periodic stack of 200 to 350 atoms or so, and a charge's images are corrected for in a model of layered dielectrics. Each charge has the lowest form that a search found near that site with the charge kept at the defect. Where a level lies outside the stack's gap, one of its charges is only metastable, and may lie several eV over a form that gives its carrier to the bands. A layer's band edges are calculated apart, in the same functional on a k-mesh, and lined up by the potential at its inner atoms. They are the bulk material's, and lack a thin layer's confinement, though a monolayer's are those of the lone sheet. A crystal's have r²SCAN's shift from spin–orbit coupling, which nothing else has, and a glass's lie in the tails of its bands. Against 10 measured levels of dangling bonds at Si and SiC under SiO₂, HSE06 was 0.58 eV off on average (28% of the gap). That failed our check, as it did no better between like cases than predicting no change. On Si its +1/0 levels were on average 0.31 eV too low (28%), and its 0/−1 levels 0.13 eV too high (12%). On SiC those of a C adatom over a second-layer C, which may not be the measured centre, were 2.01 eV too high (62%). Against 46 measured levels of main-group defects in bulk crystals, placed in the middle of such stacks' channels, HSE06 gave a value for 43, and was 0.13 eV off on average (7% of the gap). That missed our marks, but beat predicting no change between like cases. Against 24 measured levels of transition metals placed likewise, HSE06 was 0.18 eV off on average (13% of the gap). That passed our check. Against 9 measured levels in insulators, which are less surely assigned, HSE06 gave a value for 7, and was 0.54 eV off on average (8% of the insulator's calculated gap), mostly too low. That missed our marks, but beat predicting no change between like cases. Against 36 measured valence offsets at insulators, HSE06 was 0.73 eV off on average (36% of their size), mostly too low. That missed our marks, but beat predicting no change between like cases. HSE06's isotropic hyperfine couplings were a median of 22% from 9 measured ones. That missed our marks, but beat predicting no change between like cases."], "members": [{"member": "0%: interstitial O, 5.5 Å into the amorphous HfO₂ from interface 1, amorphous HfO₂ under amorphous Al₂O₃ (started beside O90), from the valence edge of amorphous HfO₂", "note": "In charge +1 the atoms ended in different forms in HSE06 and r²SCAN, so part of their difference is one of structure. In HSE06's charge −1 and −2 the stack has rebonded well beyond the defect, and an atom over 5 Å away has moved by over 1 Å. Its energy and levels include that rearrangement. In HSE06's charge +2 two separate pairs of anions have bonded to each other (O57–O97 and O77–O251). A neutral interstitial makes one such peroxide, and the second takes the two holes. A level that makes it may be the stack's own, and the search reaches it beside only some defects. In HSE06's charge −1 and −2 the added atom has displaced one of the stack's own, which leaves O111 as the interstitial. In HSE06's charge −1 and −2 the atoms that have moved or rebonded reach nearly or right across the cell, so that form may need its own periodic images. A cell of twice the area gave no check of it.", "HSE06": -1.36, "HISS": -2.44, "r²SCAN": 0.17}, {"member": "100%: interstitial O, 5.4 Å into the amorphous ZrO₂ from interface 1, amorphous ZrO₂ under amorphous Al₂O₃ (started beside O90), from the valence edge of amorphous ZrO₂", "note": "In charge 0 the atoms ended in different forms in HSE06 and r²SCAN, so part of their difference is one of structure. In HSE06's charge +2 the added atom has pushed one of the stack's own over 2 Å away. The place given is the added atom's, and the trap may lie several Å from it. A cell of twice the area moves HSE06's energy of charge −1 by +0.30 eV and −2 by +0.48 eV, so the values aren't converged to better than that.", "HSE06": -1.62, "HISS": -2.63}]}, {"quantity": "the formation energy of charge 0, in eV, with atoms exchanged with their elements", "methods_and_checks": ["Plane-wave PAW DFT, with waves that fade out about a cutoff of 510 eV and end at 561, the one k-point (¼, ¼, ¼) and 0.01 eV of Gaussian smearing. The meta-GGA r²SCAN and the screened hybrid HSE06 each relaxed all the atoms, at a fixed lattice. Each cell is a periodic stack of 200 to 350 atoms or so, and a charge's images are corrected for in a model of layered dielectrics. Each charge has the lowest form that a search found near that site with the charge kept at the defect. Where a level lies outside the stack's gap, one of its charges is only metastable, and may lie several eV over a form that gives its carrier to the bands. A layer's band edges are calculated apart, in the same functional on a k-mesh, and lined up by the potential at its inner atoms. They are the bulk material's, and lack a thin layer's confinement, though a monolayer's are those of the lone sheet. A crystal's have r²SCAN's shift from spin–orbit coupling, which nothing else has, and a glass's lie in the tails of its bands. Against 10 measured levels of dangling bonds at Si and SiC under SiO₂, HSE06 was 0.58 eV off on average (28% of the gap). That failed our check, as it did no better between like cases than predicting no change. On Si its +1/0 levels were on average 0.31 eV too low (28%), and its 0/−1 levels 0.13 eV too high (12%). On SiC those of a C adatom over a second-layer C, which may not be the measured centre, were 2.01 eV too high (62%). Against 46 measured levels of main-group defects in bulk crystals, placed in the middle of such stacks' channels, HSE06 gave a value for 43, and was 0.13 eV off on average (7% of the gap). That missed our marks, but beat predicting no change between like cases. Against 24 measured levels of transition metals placed likewise, HSE06 was 0.18 eV off on average (13% of the gap). That passed our check. Against 9 measured levels in insulators, which are less surely assigned, HSE06 gave a value for 7, and was 0.54 eV off on average (8% of the insulator's calculated gap), mostly too low. That missed our marks, but beat predicting no change between like cases. Against 36 measured valence offsets at insulators, HSE06 was 0.73 eV off on average (36% of their size), mostly too low. That missed our marks, but beat predicting no change between like cases. HSE06's isotropic hyperfine couplings were a median of 22% from 9 measured ones. That missed our marks, but beat predicting no change between like cases."], "members": [{"member": "0%: interstitial O, 5.8 Å into the amorphous HfO₂ from interface 1, amorphous HfO₂ under amorphous Al₂O₃ (started beside O90), from the valence edge of amorphous HfO₂", "note": "In charge +1 the atoms ended in different forms in HSE06 and r²SCAN, so part of their difference is one of structure. In HSE06's charge −1 and −2 the stack has rebonded well beyond the defect, and an atom over 5 Å away has moved by over 1 Å. Its energy and levels include that rearrangement. In HSE06's charge +2 two separate pairs of anions have bonded to each other (O57–O97 and O77–O251). A neutral interstitial makes one such peroxide, and the second takes the two holes. A level that makes it may be the stack's own, and the search reaches it beside only some defects. In HSE06's charge −1 and −2 the added atom has displaced one of the stack's own, which leaves O111 as the interstitial. In HSE06's charge −1 and −2 the atoms that have moved or rebonded reach nearly or right across the cell, so that form may need its own periodic images. A cell of twice the area gave no check of it.", "HSE06": 0.81, "HISS": 0.71, "r²SCAN": 0.67}, {"member": "100%: interstitial O, 5.3 Å into the amorphous ZrO₂ from interface 1, amorphous ZrO₂ under amorphous Al₂O₃ (started beside O90), from the valence edge of amorphous ZrO₂", "note": "In charge 0 the atoms ended in different forms in HSE06 and r²SCAN, so part of their difference is one of structure. In HSE06's charge +2 the added atom has pushed one of the stack's own over 2 Å away. The place given is the added atom's, and the trap may lie several Å from it. A cell of twice the area moves HSE06's energy of charge −1 by +0.30 eV and −2 by +0.48 eV, so the values aren't converged to better than that.", "HSE06": 0.66, "HISS": 0.51, "r²SCAN": 0.53}], "agreement": {"margin": 0.05, "all methods": {"on_each_member's_sign": {"agree": 2, "disagree": 0}, "on_each_pair's_order": {"agree": 1, "disagree": 0}}, "HISS against HSE06": {"on_each_member's_sign": {"agree": 2, "disagree": 0}, "on_each_pair's_order": {"agree": 1, "disagree": 0}, "mean_difference": -0.125, "mean_absolute_difference_as_percent_of_the_mean_size": 17.0, "mean_absolute_difference_in_changes_between_members_as_percent_of_their_mean_size": 33.3}, "r²SCAN against HSE06": {"on_each_member's_sign": {"agree": 2, "disagree": 0}, "on_each_pair's_order": {"agree": 1, "disagree": 0}, "mean_difference": -0.135, "mean_absolute_difference_as_percent_of_the_mean_size": 18.4, "mean_absolute_difference_in_changes_between_members_as_percent_of_their_mean_size": 6.7}}}, {"quantity": "the level +1/0, in eV over the valence edge that each member names", "methods_and_checks": ["Plane-wave PAW DFT, with waves that fade out about a cutoff of 510 eV and end at 561, the one k-point (¼, ¼, ¼) and 0.01 eV of Gaussian smearing. The meta-GGA r²SCAN and the screened hybrid HSE06 each relaxed all the atoms, at a fixed lattice. Each cell is a periodic stack of 200 to 350 atoms or so, and a charge's images are corrected for in a model of layered dielectrics. Each charge has the lowest form that a search found near that site with the charge kept at the defect. Where a level lies outside the stack's gap, one of its charges is only metastable, and may lie several eV over a form that gives its carrier to the bands. A layer's band edges are calculated apart, in the same functional on a k-mesh, and lined up by the potential at its inner atoms. They are the bulk material's, and lack a thin layer's confinement, though a monolayer's are those of the lone sheet. A crystal's have r²SCAN's shift from spin–orbit coupling, which nothing else has, and a glass's lie in the tails of its bands. Against 10 measured levels of dangling bonds at Si and SiC under SiO₂, HSE06 was 0.58 eV off on average (28% of the gap). That failed our check, as it did no better between like cases than predicting no change. On Si its +1/0 levels were on average 0.31 eV too low (28%), and its 0/−1 levels 0.13 eV too high (12%). On SiC those of a C adatom over a second-layer C, which may not be the measured centre, were 2.01 eV too high (62%). Against 46 measured levels of main-group defects in bulk crystals, placed in the middle of such stacks' channels, HSE06 gave a value for 43, and was 0.13 eV off on average (7% of the gap). That missed our marks, but beat predicting no change between like cases. Against 24 measured levels of transition metals placed likewise, HSE06 was 0.18 eV off on average (13% of the gap). That passed our check. Against 9 measured levels in insulators, which are less surely assigned, HSE06 gave a value for 7, and was 0.54 eV off on average (8% of the insulator's calculated gap), mostly too low. That missed our marks, but beat predicting no change between like cases. Against 36 measured valence offsets at insulators, HSE06 was 0.73 eV off on average (36% of their size), mostly too low. That missed our marks, but beat predicting no change between like cases. HSE06's isotropic hyperfine couplings were a median of 22% from 9 measured ones. That missed our marks, but beat predicting no change between like cases."], "members": [{"member": "0%: interstitial O, in charge +1, 5.2 Å into the amorphous HfO₂ from interface 1, amorphous HfO₂ under amorphous Al₂O₃; in charge 0, 5.8 Å into the amorphous HfO₂ from interface 1, amorphous HfO₂ under amorphous Al₂O₃ (started beside O90), from the valence edge of amorphous HfO₂", "note": "In HSE06 these two charges are never the lowest together. In charge +1 the atoms ended in different forms in HSE06 and r²SCAN, so part of their difference is one of structure. In HSE06's charge −1 and −2 the stack has rebonded well beyond the defect, and an atom over 5 Å away has moved by over 1 Å. Its energy and levels include that rearrangement. In HSE06's charge +2 two separate pairs of anions have bonded to each other (O57–O97 and O77–O251). A neutral interstitial makes one such peroxide, and the second takes the two holes. A level that makes it may be the stack's own, and the search reaches it beside only some defects. In HSE06's charge −1 and −2 the added atom has displaced one of the stack's own, which leaves O111 as the interstitial. In HSE06's charge −1 and −2 the atoms that have moved or rebonded reach nearly or right across the cell, so that form may need its own periodic images. A cell of twice the area gave no check of it.", "HSE06": 0.89, "HISS": 1.37, "TASK": 0.13, "r²SCAN": 0.19}, {"member": "100%: interstitial O, in charge +1, 6.0 Å into the amorphous ZrO₂ from interface 1, amorphous ZrO₂ under amorphous Al₂O₃; in charge 0, 5.3 Å into the amorphous ZrO₂ from interface 1, amorphous ZrO₂ under amorphous Al₂O₃ (started beside O90), from the valence edge of amorphous ZrO₂", "note": "In charge 0 the atoms ended in different forms in HSE06 and r²SCAN, so part of their difference is one of structure. In HSE06's charge +2 the added atom has pushed one of the stack's own over 2 Å away. The place given is the added atom's, and the trap may lie several Å from it. A cell of twice the area moves HSE06's energy of charge −1 by +0.30 eV and −2 by +0.48 eV, so the values aren't converged to better than that.", "HSE06": 1.57, "HISS": 2.03, "TASK": 0.8, "r²SCAN": 0.64}], "agreement": {"margin": 0.05, "HISS against HSE06": {"on_each_member's_sign": {"agree": 2, "disagree": 0}, "on_each_pair's_order": {"agree": 1, "disagree": 0}, "mean_difference": 0.47, "mean_absolute_difference_as_percent_of_the_mean_size": 38.2, "mean_absolute_difference_in_changes_between_members_as_percent_of_their_mean_size": 2.9}, "TASK against HSE06": {"on_each_member's_sign": {"agree": 2, "disagree": 0}, "on_each_pair's_order": {"agree": 1, "disagree": 0}, "mean_difference": -0.765, "mean_absolute_difference_as_percent_of_the_mean_size": 62.2, "mean_absolute_difference_in_changes_between_members_as_percent_of_their_mean_size": 1.5}, "r²SCAN against HSE06": {"on_each_member's_sign": {"agree": 2, "disagree": 0}, "on_each_pair's_order": {"agree": 1, "disagree": 0}, "mean_difference": -0.815, "mean_absolute_difference_as_percent_of_the_mean_size": 66.3, "mean_absolute_difference_in_changes_between_members_as_percent_of_their_mean_size": 33.8}}}, {"quantity": "the level +2/+1, in eV over the valence edge that each member names", "methods_and_checks": ["Plane-wave PAW DFT, with waves that fade out about a cutoff of 510 eV and end at 561, the one k-point (¼, ¼, ¼) and 0.01 eV of Gaussian smearing. The meta-GGA r²SCAN and the screened hybrid HSE06 each relaxed all the atoms, at a fixed lattice. Each cell is a periodic stack of 200 to 350 atoms or so, and a charge's images are corrected for in a model of layered dielectrics. Each charge has the lowest form that a search found near that site with the charge kept at the defect. Where a level lies outside the stack's gap, one of its charges is only metastable, and may lie several eV over a form that gives its carrier to the bands. A layer's band edges are calculated apart, in the same functional on a k-mesh, and lined up by the potential at its inner atoms. They are the bulk material's, and lack a thin layer's confinement, though a monolayer's are those of the lone sheet. A crystal's have r²SCAN's shift from spin–orbit coupling, which nothing else has, and a glass's lie in the tails of its bands. Against 10 measured levels of dangling bonds at Si and SiC under SiO₂, HSE06 was 0.58 eV off on average (28% of the gap). That failed our check, as it did no better between like cases than predicting no change. On Si its +1/0 levels were on average 0.31 eV too low (28%), and its 0/−1 levels 0.13 eV too high (12%). On SiC those of a C adatom over a second-layer C, which may not be the measured centre, were 2.01 eV too high (62%). Against 46 measured levels of main-group defects in bulk crystals, placed in the middle of such stacks' channels, HSE06 gave a value for 43, and was 0.13 eV off on average (7% of the gap). That missed our marks, but beat predicting no change between like cases. Against 24 measured levels of transition metals placed likewise, HSE06 was 0.18 eV off on average (13% of the gap). That passed our check. Against 9 measured levels in insulators, which are less surely assigned, HSE06 gave a value for 7, and was 0.54 eV off on average (8% of the insulator's calculated gap), mostly too low. That missed our marks, but beat predicting no change between like cases. Against 36 measured valence offsets at insulators, HSE06 was 0.73 eV off on average (36% of their size), mostly too low. That missed our marks, but beat predicting no change between like cases. HSE06's isotropic hyperfine couplings were a median of 22% from 9 measured ones. That missed our marks, but beat predicting no change between like cases."], "members": [{"member": "0%: interstitial O, in charge +2, 5.5 Å into the amorphous HfO₂ from interface 1, amorphous HfO₂ under amorphous Al₂O₃; in charge +1, 5.2 Å into the amorphous HfO₂ from interface 1, amorphous HfO₂ under amorphous Al₂O₃ (started beside O90), from the valence edge of amorphous HfO₂", "note": "In HSE06 these two charges are never the lowest together. In charge +1 the atoms ended in different forms in HSE06 and r²SCAN, so part of their difference is one of structure. In HSE06's charge −1 and −2 the stack has rebonded well beyond the defect, and an atom over 5 Å away has moved by over 1 Å. Its energy and levels include that rearrangement. In HSE06's charge +2 two separate pairs of anions have bonded to each other (O57–O97 and O77–O251). A neutral interstitial makes one such peroxide, and the second takes the two holes. A level that makes it may be the stack's own, and the search reaches it beside only some defects. In HSE06's charge −1 and −2 the added atom has displaced one of the stack's own, which leaves O111 as the interstitial. In HSE06's charge −1 and −2 the atoms that have moved or rebonded reach nearly or right across the cell, so that form may need its own periodic images. A cell of twice the area gave no check of it.", "HSE06": 1.28, "HISS": 1.78, "TASK": 0.32, "r²SCAN": 0.31}, {"member": "100%: interstitial O, in charge +2, 5.4 Å into the amorphous ZrO₂ from interface 1, amorphous ZrO₂ under amorphous Al₂O₃; in charge +1, 6.0 Å into the amorphous ZrO₂ from interface 1, amorphous ZrO₂ under amorphous Al₂O₃ (started beside O90), from the valence edge of amorphous ZrO₂", "note": "In charge 0 the atoms ended in different forms in HSE06 and r²SCAN, so part of their difference is one of structure. In HSE06's charge +2 the added atom has pushed one of the stack's own over 2 Å away. The place given is the added atom's, and the trap may lie several Å from it. A cell of twice the area moves HSE06's energy of charge −1 by +0.30 eV and −2 by +0.48 eV, so the values aren't converged to better than that.", "HSE06": 0.72, "HISS": 1.11, "TASK": 0.18, "r²SCAN": 0.03}], "agreement": {"margin": 0.05, "HISS against HSE06": {"on_each_member's_sign": {"agree": 2, "disagree": 0}, "on_each_pair's_order": {"agree": 1, "disagree": 0}, "mean_difference": 0.445, "mean_absolute_difference_as_percent_of_the_mean_size": 44.5, "mean_absolute_difference_in_changes_between_members_as_percent_of_their_mean_size": 19.6}, "TASK against HSE06": {"on_each_member's_sign": {"agree": 2, "disagree": 0}, "on_each_pair's_order": {"agree": 1, "disagree": 0}, "mean_difference": -0.75, "mean_absolute_difference_as_percent_of_the_mean_size": 75.0, "mean_absolute_difference_in_changes_between_members_as_percent_of_their_mean_size": 75.0}, "r²SCAN against HSE06": {"on_each_member's_sign": {"agree": 1, "disagree": 0, "too_close_to_tell": 1}, "on_each_pair's_order": {"agree": 1, "disagree": 0}, "mean_difference": -0.83, "mean_absolute_difference_as_percent_of_the_mean_size": 83.0, "mean_absolute_difference_in_changes_between_members_as_percent_of_their_mean_size": 50.0}}}, {"quantity": "the level 0/−1, in eV over the valence edge that each member names", "methods_and_checks": ["Plane-wave PAW DFT, with waves that fade out about a cutoff of 510 eV and end at 561, the one k-point (¼, ¼, ¼) and 0.01 eV of Gaussian smearing. The meta-GGA r²SCAN and the screened hybrid HSE06 each relaxed all the atoms, at a fixed lattice. Each cell is a periodic stack of 200 to 350 atoms or so, and a charge's images are corrected for in a model of layered dielectrics. Each charge has the lowest form that a search found near that site with the charge kept at the defect. Where a level lies outside the stack's gap, one of its charges is only metastable, and may lie several eV over a form that gives its carrier to the bands. A layer's band edges are calculated apart, in the same functional on a k-mesh, and lined up by the potential at its inner atoms. They are the bulk material's, and lack a thin layer's confinement, though a monolayer's are those of the lone sheet. A crystal's have r²SCAN's shift from spin–orbit coupling, which nothing else has, and a glass's lie in the tails of its bands. Against 10 measured levels of dangling bonds at Si and SiC under SiO₂, HSE06 was 0.58 eV off on average (28% of the gap). That failed our check, as it did no better between like cases than predicting no change. On Si its +1/0 levels were on average 0.31 eV too low (28%), and its 0/−1 levels 0.13 eV too high (12%). On SiC those of a C adatom over a second-layer C, which may not be the measured centre, were 2.01 eV too high (62%). Against 46 measured levels of main-group defects in bulk crystals, placed in the middle of such stacks' channels, HSE06 gave a value for 43, and was 0.13 eV off on average (7% of the gap). That missed our marks, but beat predicting no change between like cases. Against 24 measured levels of transition metals placed likewise, HSE06 was 0.18 eV off on average (13% of the gap). That passed our check. Against 9 measured levels in insulators, which are less surely assigned, HSE06 gave a value for 7, and was 0.54 eV off on average (8% of the insulator's calculated gap), mostly too low. That missed our marks, but beat predicting no change between like cases. Against 36 measured valence offsets at insulators, HSE06 was 0.73 eV off on average (36% of their size), mostly too low. That missed our marks, but beat predicting no change between like cases. HSE06's isotropic hyperfine couplings were a median of 22% from 9 measured ones. That missed our marks, but beat predicting no change between like cases."], "members": [{"member": "0%: interstitial O, in charge 0, 5.8 Å into the amorphous HfO₂ from interface 1, amorphous HfO₂ under amorphous Al₂O₃; in charge −1, 4.1 Å into the amorphous HfO₂ from interface 2, amorphous HfO₂ over amorphous Al₂O₃ (started beside O90), from the valence edge of amorphous HfO₂", "note": "In HSE06 these two charges are never the lowest together. In charge +1 the atoms ended in different forms in HSE06 and r²SCAN, so part of their difference is one of structure. In HSE06's charge −1 and −2 the stack has rebonded well beyond the defect, and an atom over 5 Å away has moved by over 1 Å. Its energy and levels include that rearrangement. In HSE06's charge +2 two separate pairs of anions have bonded to each other (O57–O97 and O77–O251). A neutral interstitial makes one such peroxide, and the second takes the two holes. A level that makes it may be the stack's own, and the search reaches it beside only some defects. In HSE06's charge −1 and −2 the added atom has displaced one of the stack's own, which leaves O111 as the interstitial. In HSE06's charge −1 and −2 the atoms that have moved or rebonded reach nearly or right across the cell, so that form may need its own periodic images. A cell of twice the area gave no check of it.", "HSE06": 1.78, "HISS": 2.32, "TASK": 0.58, "r²SCAN": 0.66}, {"member": "100%: interstitial O, in charge 0, 5.3 Å into the amorphous ZrO₂ from interface 1, amorphous ZrO₂ under amorphous Al₂O₃; in charge −1, 5.6 Å into the amorphous ZrO₂ from interface 2, amorphous ZrO₂ over amorphous Al₂O₃ (started beside O90), from the valence edge of amorphous ZrO₂", "note": "In HSE06 these two charges are never the lowest together. In charge 0 the atoms ended in different forms in HSE06 and r²SCAN, so part of their difference is one of structure. In HSE06's charge +2 the added atom has pushed one of the stack's own over 2 Å away. The place given is the added atom's, and the trap may lie several Å from it. A cell of twice the area moves HSE06's energy of charge −1 by +0.30 eV and −2 by +0.48 eV, so the values aren't converged to better than that.", "HSE06": 2.52, "HISS": 3.18, "TASK": 1.38, "r²SCAN": 1.57}], "agreement": {"margin": 0.05, "HISS against HSE06": {"on_each_member's_sign": {"agree": 2, "disagree": 0}, "on_each_pair's_order": {"agree": 1, "disagree": 0}, "mean_difference": 0.6, "mean_absolute_difference_as_percent_of_the_mean_size": 27.9, "mean_absolute_difference_in_changes_between_members_as_percent_of_their_mean_size": 16.2}, "TASK against HSE06": {"on_each_member's_sign": {"agree": 2, "disagree": 0}, "on_each_pair's_order": {"agree": 1, "disagree": 0}, "mean_difference": -1.17, "mean_absolute_difference_as_percent_of_the_mean_size": 54.4, "mean_absolute_difference_in_changes_between_members_as_percent_of_their_mean_size": 8.1}, "r²SCAN against HSE06": {"on_each_member's_sign": {"agree": 2, "disagree": 0}, "on_each_pair's_order": {"agree": 1, "disagree": 0}, "mean_difference": -1.04, "mean_absolute_difference_as_percent_of_the_mean_size": 48.1, "mean_absolute_difference_in_changes_between_members_as_percent_of_their_mean_size": 23.0}}}, {"quantity": "the level 0/−2, in eV over the valence edge that each member names", "methods_and_checks": ["Plane-wave PAW DFT, with waves that fade out about a cutoff of 510 eV and end at 561, the one k-point (¼, ¼, ¼) and 0.01 eV of Gaussian smearing. The meta-GGA r²SCAN and the screened hybrid HSE06 each relaxed all the atoms, at a fixed lattice. Each cell is a periodic stack of 200 to 350 atoms or so, and a charge's images are corrected for in a model of layered dielectrics. Each charge has the lowest form that a search found near that site with the charge kept at the defect. Where a level lies outside the stack's gap, one of its charges is only metastable, and may lie several eV over a form that gives its carrier to the bands. A layer's band edges are calculated apart, in the same functional on a k-mesh, and lined up by the potential at its inner atoms. They are the bulk material's, and lack a thin layer's confinement, though a monolayer's are those of the lone sheet. A crystal's have r²SCAN's shift from spin–orbit coupling, which nothing else has, and a glass's lie in the tails of its bands. Against 10 measured levels of dangling bonds at Si and SiC under SiO₂, HSE06 was 0.58 eV off on average (28% of the gap). That failed our check, as it did no better between like cases than predicting no change. On Si its +1/0 levels were on average 0.31 eV too low (28%), and its 0/−1 levels 0.13 eV too high (12%). On SiC those of a C adatom over a second-layer C, which may not be the measured centre, were 2.01 eV too high (62%). Against 46 measured levels of main-group defects in bulk crystals, placed in the middle of such stacks' channels, HSE06 gave a value for 43, and was 0.13 eV off on average (7% of the gap). That missed our marks, but beat predicting no change between like cases. Against 24 measured levels of transition metals placed likewise, HSE06 was 0.18 eV off on average (13% of the gap). That passed our check. Against 9 measured levels in insulators, which are less surely assigned, HSE06 gave a value for 7, and was 0.54 eV off on average (8% of the insulator's calculated gap), mostly too low. That missed our marks, but beat predicting no change between like cases. Against 36 measured valence offsets at insulators, HSE06 was 0.73 eV off on average (36% of their size), mostly too low. That missed our marks, but beat predicting no change between like cases. HSE06's isotropic hyperfine couplings were a median of 22% from 9 measured ones. That missed our marks, but beat predicting no change between like cases."], "members": [{"member": "0%: interstitial O, in charge 0, 5.8 Å into the amorphous HfO₂ from interface 1, amorphous HfO₂ under amorphous Al₂O₃; in charge −2, 4.1 Å into the amorphous HfO₂ from interface 2, amorphous HfO₂ over amorphous Al₂O₃ (started beside O90), from the valence edge of amorphous HfO₂", "note": "In charge +1 the atoms ended in different forms in HSE06 and r²SCAN, so part of their difference is one of structure. In HSE06's charge −1 and −2 the stack has rebonded well beyond the defect, and an atom over 5 Å away has moved by over 1 Å. Its energy and levels include that rearrangement. In HSE06's charge +2 two separate pairs of anions have bonded to each other (O57–O97 and O77–O251). A neutral interstitial makes one such peroxide, and the second takes the two holes. A level that makes it may be the stack's own, and the search reaches it beside only some defects. In HSE06's charge −1 and −2 the added atom has displaced one of the stack's own, which leaves O111 as the interstitial. In HSE06's charge −1 and −2 the atoms that have moved or rebonded reach nearly or right across the cell, so that form may need its own periodic images. A cell of twice the area gave no check of it.", "HSE06": 1.36, "HISS": 1.86, "TASK": 0.43, "r²SCAN": 0.48}, {"member": "100%: interstitial O, in charge 0, 5.3 Å into the amorphous ZrO₂ from interface 1, amorphous ZrO₂ under amorphous Al₂O₃; in charge −2, 5.7 Å into the amorphous ZrO₂ from interface 2, amorphous ZrO₂ over amorphous Al₂O₃ (started beside O90), from the valence edge of amorphous ZrO₂", "note": "In charge 0 the atoms ended in different forms in HSE06 and r²SCAN, so part of their difference is one of structure. In HSE06's charge +2 the added atom has pushed one of the stack's own over 2 Å away. The place given is the added atom's, and the trap may lie several Å from it. A cell of twice the area moves HSE06's energy of charge −1 by +0.30 eV and −2 by +0.48 eV, so the values aren't converged to better than that.", "HSE06": 1.72, "HISS": 2.24, "TASK": 0.8, "r²SCAN": 0.94}], "agreement": {"margin": 0.05, "HISS against HSE06": {"on_each_member's_sign": {"agree": 2, "disagree": 0}, "on_each_pair's_order": {"agree": 1, "disagree": 0}, "mean_difference": 0.51, "mean_absolute_difference_as_percent_of_the_mean_size": 33.1, "mean_absolute_difference_in_changes_between_members_as_percent_of_their_mean_size": 5.6}, "TASK against HSE06": {"on_each_member's_sign": {"agree": 2, "disagree": 0}, "on_each_pair's_order": {"agree": 1, "disagree": 0}, "mean_difference": -0.925, "mean_absolute_difference_as_percent_of_the_mean_size": 60.1, "mean_absolute_difference_in_changes_between_members_as_percent_of_their_mean_size": 2.8}, "r²SCAN against HSE06": {"on_each_member's_sign": {"agree": 2, "disagree": 0}, "on_each_pair's_order": {"agree": 1, "disagree": 0}, "mean_difference": -0.83, "mean_absolute_difference_as_percent_of_the_mean_size": 53.9, "mean_absolute_difference_in_changes_between_members_as_percent_of_their_mean_size": 27.8}}}, {"quantity": "the level −1/−2, in eV over the valence edge that each member names", "methods_and_checks": ["Plane-wave PAW DFT, with waves that fade out about a cutoff of 510 eV and end at 561, the one k-point (¼, ¼, ¼) and 0.01 eV of Gaussian smearing. The meta-GGA r²SCAN and the screened hybrid HSE06 each relaxed all the atoms, at a fixed lattice. Each cell is a periodic stack of 200 to 350 atoms or so, and a charge's images are corrected for in a model of layered dielectrics. Each charge has the lowest form that a search found near that site with the charge kept at the defect. Where a level lies outside the stack's gap, one of its charges is only metastable, and may lie several eV over a form that gives its carrier to the bands. A layer's band edges are calculated apart, in the same functional on a k-mesh, and lined up by the potential at its inner atoms. They are the bulk material's, and lack a thin layer's confinement, though a monolayer's are those of the lone sheet. A crystal's have r²SCAN's shift from spin–orbit coupling, which nothing else has, and a glass's lie in the tails of its bands. Against 10 measured levels of dangling bonds at Si and SiC under SiO₂, HSE06 was 0.58 eV off on average (28% of the gap). That failed our check, as it did no better between like cases than predicting no change. On Si its +1/0 levels were on average 0.31 eV too low (28%), and its 0/−1 levels 0.13 eV too high (12%). On SiC those of a C adatom over a second-layer C, which may not be the measured centre, were 2.01 eV too high (62%). Against 46 measured levels of main-group defects in bulk crystals, placed in the middle of such stacks' channels, HSE06 gave a value for 43, and was 0.13 eV off on average (7% of the gap). That missed our marks, but beat predicting no change between like cases. Against 24 measured levels of transition metals placed likewise, HSE06 was 0.18 eV off on average (13% of the gap). That passed our check. Against 9 measured levels in insulators, which are less surely assigned, HSE06 gave a value for 7, and was 0.54 eV off on average (8% of the insulator's calculated gap), mostly too low. That missed our marks, but beat predicting no change between like cases. Against 36 measured valence offsets at insulators, HSE06 was 0.73 eV off on average (36% of their size), mostly too low. That missed our marks, but beat predicting no change between like cases. HSE06's isotropic hyperfine couplings were a median of 22% from 9 measured ones. That missed our marks, but beat predicting no change between like cases."], "members": [{"member": "0%: interstitial O, in charge −1, 4.1 Å into the amorphous HfO₂ from interface 2, amorphous HfO₂ over amorphous Al₂O₃; in charge −2, 4.1 Å into the amorphous HfO₂ from interface 2, amorphous HfO₂ over amorphous Al₂O₃ (started beside O90), from the valence edge of amorphous HfO₂", "note": "In HSE06 these two charges are never the lowest together. In charge +1 the atoms ended in different forms in HSE06 and r²SCAN, so part of their difference is one of structure. In HSE06's charge −1 and −2 the stack has rebonded well beyond the defect, and an atom over 5 Å away has moved by over 1 Å. Its energy and levels include that rearrangement. In HSE06's charge +2 two separate pairs of anions have bonded to each other (O57–O97 and O77–O251). A neutral interstitial makes one such peroxide, and the second takes the two holes. A level that makes it may be the stack's own, and the search reaches it beside only some defects. In HSE06's charge −1 and −2 the added atom has displaced one of the stack's own, which leaves O111 as the interstitial. In HSE06's charge −1 and −2 the atoms that have moved or rebonded reach nearly or right across the cell, so that form may need its own periodic images. A cell of twice the area gave no check of it.", "HSE06": 0.94, "HISS": 1.41, "TASK": 0.27, "r²SCAN": 0.31}, {"member": "100%: interstitial O, in charge −1, 5.6 Å into the amorphous ZrO₂ from interface 2, amorphous ZrO₂ over amorphous Al₂O₃; in charge −2, 5.7 Å into the amorphous ZrO₂ from interface 2, amorphous ZrO₂ over amorphous Al₂O₃ (started beside O90), from the valence edge of amorphous ZrO₂", "note": "In HSE06 these two charges are never the lowest together. In charge 0 the atoms ended in different forms in HSE06 and r²SCAN, so part of their difference is one of structure. In HSE06's charge +2 the added atom has pushed one of the stack's own over 2 Å away. The place given is the added atom's, and the trap may lie several Å from it. A cell of twice the area moves HSE06's energy of charge −1 by +0.30 eV and −2 by +0.48 eV, so the values aren't converged to better than that.", "HSE06": 0.92, "HISS": 1.3, "TASK": 0.21, "r²SCAN": 0.3}], "agreement": {"margin": 0.05, "HISS against HSE06": {"on_each_member's_sign": {"agree": 2, "disagree": 0}, "on_each_pair's_order": {"agree": 0, "disagree": 0, "too_close_to_tell": 1}, "mean_difference": 0.425, "mean_absolute_difference_as_percent_of_the_mean_size": 45.7, "mean_absolute_difference_in_changes_between_members_as_percent_of_their_mean_size": null}, "TASK against HSE06": {"on_each_member's_sign": {"agree": 2, "disagree": 0}, "on_each_pair's_order": {"agree": 0, "disagree": 0, "too_close_to_tell": 1}, "mean_difference": -0.69, "mean_absolute_difference_as_percent_of_the_mean_size": 74.2, "mean_absolute_difference_in_changes_between_members_as_percent_of_their_mean_size": null}, "r²SCAN against HSE06": {"on_each_member's_sign": {"agree": 2, "disagree": 0}, "on_each_pair's_order": {"agree": 0, "disagree": 0, "too_close_to_tell": 1}, "mean_difference": -0.625, "mean_absolute_difference_as_percent_of_the_mean_size": 67.2, "mean_absolute_difference_in_changes_between_members_as_percent_of_their_mean_size": null}}}]}